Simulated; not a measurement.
{"formula": "Cu2CdGeSe4", "space_group": "I-42m", "property": "point defect", "of": {"defect": "Cd vacancy"}, "method": {"name": "r²SCAN supercell at one k-point, searched from several starting structures in PBEsol, corrected for its size, and set against HSE06's band edges", "program": "VASP 6.6.1, with our DFT code for the band edges and the permittivity, and pydefect 0.10.1 for the correction", "known_error": "This sort of defect wasn't checked systematically, but donors' levels deeper than 0.1 eV were 0.4 eV from measured ones on average, and anion vacancies' 0.6 eV; formation energies were 0.5 eV off for Schottky and Frenkel pairs, nearly all in halides, and a like calculation of neutral oxygen vacancies was 0.8 eV off."}, "notes": ["At a charge of 0 or above, the vacancy's holes can bond the anions around it in many ways. So further starting structures brought those anions together, or moved one towards the empty site. The most promising new structures, if any, were also relaxed in r²SCAN, and count where it finds them clearly lower. A still lower one isn't ruled out.", "The remaining notes are on the crystal's structure and ground state.", "r²SCAN puts Cu's and Ag's filled d levels too high, so such a compound's gap is typically 0.6 to 1.1 eV too narrow, and can close."], "caution": "Some of these results are doubtful; see the notes after them.", "values": {"host_band_gap_eV": 0.85, "stable_charges": [0, -1, -2], "further_charges_may_be_stable": true, "transition_levels": [{"charges": "0/-1", "above_valence_band_eV": 0.05, "below_conduction_band_eV": 0.8, "kind": "shallow acceptor"}, {"charges": "-1/-2", "above_valence_band_eV": 0.2, "below_conduction_band_eV": 0.65, "kind": "shallow acceptor"}], "formation_energy_with_fermi_level_at_valence_band_top_eV": {"0": 1.72, "-1": 1.77, "-2": 1.97}, "formation_energy_with_fermi_level_in_mid_gap_eV": 1.12, "growth_for_these_energies": {"favours_the_defect": "most", "chemical_potentials_from_elements_at_0_K_eV": {"Cd": -1.05}, "in_equilibrium_with": ["elemental Ge", "solid CdSe from the Materials Project", "solid GeSe₂ from the Materials Project"]}}, "structure": {"cell": {"a": 5.773, "c": 11.081}, "sites": [["Cu", "4d", 0, 0.5, 0.25], ["Cd", "2a", 0, 0, 0], ["Ge", "2b", 0, 0, 0.5], ["Se", "8i", 0.2307, 0.2307, 0.3648]], "relaxed_in": "r²SCAN", "starting_structure": "a calculated one from the Materials Project"}, "ground_state": {"method": "r²SCAN", "program": "our DFT code", "energy_above_hull_meV_per_atom": 3, "magnetic_order": "none"}, "notes_on_the_results": {"notes": ["Charges from +2 to −2 were calculated, in a supercell of 48 atoms whose images lie 10.7 Å apart. There, at one mean-value k-point, away from Γ, VASP relaxed ten defect structures with PBEsol, and then, with r²SCAN, the best at each charge that the defect held. A relaxation stops, often at its first step in the second functional, once it is predicted to gain under 4 meV more in the first or 8 meV in the second, and that gain is counted. One that runs out of steps may have up to 50 meV left. The size correction (after Kumagai and Oba) uses a static permittivity of 13.2 to 13.5 by axis, from our DFT code's perturbation theory with r²SCAN. That functional gives this crystal a direct gap of only 0.16 eV, so the permittivity is a rough one, from a coarse k-mesh that avoids the points of high symmetry.", "Aligned by the mean electrostatic potential, HSE06's valence-band top lies 0.52 eV below r²SCAN's, and its conduction-band bottom 0.16 eV above r²SCAN's, whose gap is 0.16 eV with the supercell's settings. Unless it is said below, a deep level stays put while those edges move, so its depth changes by that edge's shift.", "The level (0/−1) is shallow: no deeper state of its hole was found by a search that began in PBEsol, and a hydrogen-like model with a calculated band mass of 0.65 free-electron masses binds it by roughly 0.05 eV. The level (−1/−2) is shallow: no deeper state of its hole was found by a search that began in PBEsol, and a hydrogen-like model with a calculated band mass of 0.65 free-electron masses binds it by roughly 0.2 eV.", "At a charge of −2, its 4 nearest Se (at first 2.66 Å away) move about 0.2 Å inwards.", "These energies put the crystal 3 meV per atom above its competing phases of other formulas, which is within the functional's error, so it is taken as level with them, which narrows the chemical potentials' range or fixes them.", "With the Fermi level at the conduction-band bottom, Cu on Cd's site and a distant vacancy of Cu together cost 0.5 eV less, so there this vacancy may turn into such a pair.", "The remaining notes are on the crystal's structure and ground state.", "An estimate puts this formula's other structure higher. It rests on a stored DFT result in our DFT code's r²SCAN+rVV10, shifted by a fit to the scale of our DFT code's r²SCAN. Only the shift depends on a structure that a learned potential relaxed."]}, "run_times": {"this_property": ["Our DFT code, r²SCAN single point (8 atoms, 75 k-points): 8 s on 4 vCPUs (AMD EPYC).", "Our DFT code, HSE06 single point with band energies, 2 runs (8 atoms, 75 k-points): 41 s (bands at 1 k-point) and 57 s (bands at 3 k-points) on 16 vCPUs (AMD EPYC).", "Our DFT code, HSE06 single point (8 atoms, 75 k-points): 34 s on 16 vCPUs (AMD EPYC).", "Our DFT code, r²SCAN single point with band energies (8 atoms, 5×5×5 k-mesh, bands at 4 k-points): 15 s on 4 vCPUs (AMD EPYC).", "Our DFT code, r²SCAN DFPT permittivity and Born charges with their ground state (8 atoms, 75 k-points): 18 min on 4 vCPUs (AMD EPYC).", "Our DFT code, r²SCAN DFPT Γ-point phonons with their ground state (8 atoms, 75 k-points): 13 min on 16 vCPUs (AMD EPYC).", "pydefect, finite-size charge corrections, 5 runs: 2 to 4 s each on 4 vCPUs (AMD EPYC), summing to 12 s.", "Its runs, timed or not, include those on the perfect crystal, and any on an element, but not those behind its hull of competing phases."]}}